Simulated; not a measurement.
{"formula": "Ba4RhTi3O12", "space_group": "P3m1", "property": "electric field gradients and quadrupole couplings", "method": {"name": "r²SCAN", "program": "dft", "known_error": "In our tests on 74 crystals, none a known magnet or with a U, 83 quadrupole couplings lay typically 10% from the measured ones, but small ones can be far off, and in four salts with nearly degenerate d orbitals Fe's Mössbauer splittings were mostly 1.6 to 3 times too large."}, "notes": ["The gradients are for atoms at rest. Vzz is the tensor's principal value of largest size. A coupling is the size of eQVzz/h, for the isotope's tabulated quadrupole moment Q (Stone, IAEA, INDC(NDS)-0833, 2021). A site's number counts its element's sites in the structure's order.", "The gradients are those of the magnetic state, whose order, uneven filling of the orbitals or slight distortion can give a site a gradient or an asymmetry that the structure's symmetry forbids. Where it makes a site's atoms differ, the largest is given. An NQR line leaves out the hyperfine field of that order, which would split it.", "The remaining notes are on the crystal's structure and ground state.", "Without a U, r²SCAN can turn an insulating oxide or halide with moments into a metal.", "r²SCAN can give a metal moments that are too large, or that the real one lacks, and can choose the wrong order."], "caution": "The crystal's structure or ground state is in some doubt; see the notes after the results.", "structure": {"cell": {"a": 5.723, "c": 28.063}, "sites": [["Ba", "1a", 0, 0, 0], ["Ba", "1a", 0, 0, 0.1549], ["Ba", "1a", 0, 0, 0.4986], ["Ba", "1a", 0, 0, 0.6541], ["Ba", "1b", "1/3", "2/3", 0.2497], ["Ba", "1b", "1/3", "2/3", 0.4033], ["Ba", "1b", "1/3", "2/3", 0.7477], ["Ba", "1b", "1/3", "2/3", 0.9048], ["Ba", "1c", "2/3", "1/3", 0.0774], ["Ba", "1c", "2/3", "1/3", 0.3251], ["Ba", "1c", "2/3", "1/3", 0.5767], ["Ba", "1c", "2/3", "1/3", 0.8261], ["Rh", "1a", 0, 0, 0.2806], ["Rh", "1a", 0, 0, 0.7791], ["Rh", "1b", "1/3", "2/3", 0.6223], ["Ti", "1a", 0, 0, 0.3734], ["Ti", "1a", 0, 0, 0.8767], ["Ti", "1b", "1/3", "2/3", 0.0313], ["Ti", "1b", "1/3", "2/3", 0.127], ["Ti", "1b", "1/3", "2/3", 0.5265], ["Ti", "1c", "2/3", "1/3", 0.2041], ["Ti", "1c", "2/3", "1/3", 0.45], ["Ti", "1c", "2/3", "1/3", 0.7005], ["Ti", "1c", "2/3", "1/3", 0.9541], ["O", "3d", 0.1504, 0.8496, 0.8246], ["O", "3d", 0.1527, 0.8473, 0.3276], ["O", "3d", 0.1827, 0.8173, 0.5753], ["O", "3d", 0.1838, 0.8162, 0.0742], ["O", "3d", 0.4997, 0.5003, 0.1591], ["O", "3d", 0.5006, 0.4994, 0.4912], ["O", "3d", 0.5027, 0.4973, 0.9896], ["O", "3d", 0.5028, 0.4972, 0.6613], ["O", "3d", 0.8289, 0.1711, 0.2397], ["O", "3d", 0.8312, 0.1688, 0.74], ["O", "3d", 0.8319, 0.1681, 0.4114], ["O", "3d", 0.8335, 0.1665, 0.9091]], "relaxed_in": "r²SCAN", "starting_structure": "a guess, made by putting other elements into another crystal's structure, and relaxing or resizing it with learned potentials"}, "values": {"sites": {"Ba1": {"Vzz_1e21_V_per_m2": 1.51, "asymmetry": 0.0, "isotope": "137Ba", "quadrupole_coupling_size_MHz": 8.64, "highest_NQR_line_MHz": 4.32}, "Ba2": {"Vzz_1e21_V_per_m2": 3.02, "asymmetry": 0.0, "isotope": "137Ba", "quadrupole_coupling_size_MHz": 17.2, "highest_NQR_line_MHz": 8.62}, "Ba3": {"Vzz_1e21_V_per_m2": 3.23, "asymmetry": 0.0, "isotope": "137Ba", "quadrupole_coupling_size_MHz": 18.5, "highest_NQR_line_MHz": 9.23}, "Ba4": {"Vzz_1e21_V_per_m2": 1.92, "asymmetry": 0.0, "isotope": "137Ba", "quadrupole_coupling_size_MHz": 10.9, "highest_NQR_line_MHz": 5.47}, "Ba5": {"Vzz_1e21_V_per_m2": 2.17, "asymmetry": 0.0, "isotope": "137Ba", "quadrupole_coupling_size_MHz": 12.4, "highest_NQR_line_MHz": 6.19}, "Ba6": {"Vzz_1e21_V_per_m2": 2.38, "asymmetry": 0.0, "isotope": "137Ba", "quadrupole_coupling_size_MHz": 13.6, "highest_NQR_line_MHz": 6.78}, "Ba7": {"Vzz_1e21_V_per_m2": 0.91, "asymmetry": 0.0, "isotope": "137Ba", "quadrupole_coupling_size_MHz": 5.2, "highest_NQR_line_MHz": 2.6}, "Ba8": {"Vzz_1e21_V_per_m2": 4.61, "asymmetry": 0.0, "isotope": "137Ba", "quadrupole_coupling_size_MHz": 26.3, "highest_NQR_line_MHz": 13.2}, "Ba9": {"Vzz_1e21_V_per_m2": 2.02, "asymmetry": 0.0, "isotope": "137Ba", "quadrupole_coupling_size_MHz": 11.5, "highest_NQR_line_MHz": 5.76}, "Ba10": {"Vzz_1e21_V_per_m2": 1.95, "asymmetry": 0.0, "isotope": "137Ba", "quadrupole_coupling_size_MHz": 11.1, "highest_NQR_line_MHz": 5.56}, "Ba11": {"Vzz_1e21_V_per_m2": 1.85, "asymmetry": 0.0, "isotope": "137Ba", "quadrupole_coupling_size_MHz": 10.6, "highest_NQR_line_MHz": 5.28}, "Ba12": {"Vzz_1e21_V_per_m2": 1.49, "asymmetry": 0.0, "isotope": "137Ba", "quadrupole_coupling_size_MHz": 8.49, "highest_NQR_line_MHz": 4.24}, "Rh1": {"Vzz_1e21_V_per_m2": -0.87, "asymmetry": 0.0}, "Rh2": {"Vzz_1e21_V_per_m2": 3.81, "asymmetry": 0.0}, "Rh3": {"Vzz_1e21_V_per_m2": 4.83, "asymmetry": 0.0}, "Ti1": {"Vzz_1e21_V_per_m2": -0.97, "asymmetry": 0.0, "Vzz_axis": "along c", "isotope": "49Ti", "quadrupole_coupling_size_MHz": 5.79, "highest_NQR_line_MHz": 1.24}, "Ti2": {"Vzz_1e21_V_per_m2": 1.2, "asymmetry": 0.0, "Vzz_axis": "along c", "isotope": "49Ti", "quadrupole_coupling_size_MHz": 7.15, "highest_NQR_line_MHz": 1.53}, "Ti3": {"Vzz_1e21_V_per_m2": -1.73, "asymmetry": 0.0, "Vzz_axis": "along c", "isotope": "49Ti", "quadrupole_coupling_size_MHz": 10.3, "highest_NQR_line_MHz": 2.21}, "Ti4": {"Vzz_1e21_V_per_m2": 0.81, "asymmetry": 0.0, "Vzz_axis": "along c", "isotope": "49Ti", "quadrupole_coupling_size_MHz": 4.82, "highest_NQR_line_MHz": 1.03}, "Ti5": {"Vzz_1e21_V_per_m2": -0.08, "asymmetry": 0.0, "Vzz_axis": "along c", "isotope": "49Ti", "quadrupole_coupling_size_MHz": 0.49, "highest_NQR_line_MHz": 0.105}, "Ti6": {"Vzz_1e21_V_per_m2": 1.26, "asymmetry": 0.0, "Vzz_axis": "along c", "isotope": "49Ti", "quadrupole_coupling_size_MHz": 7.53, "highest_NQR_line_MHz": 1.61}, "Ti7": {"Vzz_1e21_V_per_m2": 0.97, "asymmetry": 0.0, "Vzz_axis": "along c", "isotope": "49Ti", "quadrupole_coupling_size_MHz": 5.8, "highest_NQR_line_MHz": 1.24}, "Ti8": {"Vzz_1e21_V_per_m2": 1.31, "asymmetry": 0.0, "Vzz_axis": "along c", "isotope": "49Ti", "quadrupole_coupling_size_MHz": 7.84, "highest_NQR_line_MHz": 1.68}, "Ti9": {"Vzz_1e21_V_per_m2": 1.36, "asymmetry": 0.0, "Vzz_axis": "along c", "isotope": "49Ti", "quadrupole_coupling_size_MHz": 8.15, "highest_NQR_line_MHz": 1.75}, "O1": {"Vzz_1e21_V_per_m2": 10.2, "asymmetry": 0.39, "isotope": "17O", "quadrupole_coupling_size_MHz": 6.33, "highest_NQR_line_MHz": 1.85}, "O2": {"Vzz_1e21_V_per_m2": 8.97, "asymmetry": 0.25, "isotope": "17O", "quadrupole_coupling_size_MHz": 5.55, "highest_NQR_line_MHz": 1.64}, "O3": {"Vzz_1e21_V_per_m2": 9.49, "asymmetry": 0.41, "isotope": "17O", "quadrupole_coupling_size_MHz": 5.87, "highest_NQR_line_MHz": 1.71}, "O4": {"Vzz_1e21_V_per_m2": -2.12, "asymmetry": 0.57, "isotope": "17O", "quadrupole_coupling_size_MHz": 1.31, "highest_NQR_line_MHz": 0.372}, "O5": {"Vzz_1e21_V_per_m2": 1.86, "asymmetry": 0.06, "isotope": "17O", "quadrupole_coupling_size_MHz": 1.15, "highest_NQR_line_MHz": 0.346}, "O6": {"Vzz_1e21_V_per_m2": 1.74, "asymmetry": 0.2, "isotope": "17O", "quadrupole_coupling_size_MHz": 1.08, "highest_NQR_line_MHz": 0.32}, "O7": {"Vzz_1e21_V_per_m2": 1.61, "asymmetry": 0.08, "isotope": "17O", "quadrupole_coupling_size_MHz": 0.995, "highest_NQR_line_MHz": 0.298}, "O8": {"Vzz_1e21_V_per_m2": 7.13, "asymmetry": 0.14, "isotope": "17O", "quadrupole_coupling_size_MHz": 4.42, "highest_NQR_line_MHz": 1.32}, "O9": {"Vzz_1e21_V_per_m2": 7.0, "asymmetry": 0.02, "isotope": "17O", "quadrupole_coupling_size_MHz": 4.33, "highest_NQR_line_MHz": 1.3}, "O10": {"Vzz_1e21_V_per_m2": 6.65, "asymmetry": 0.06, "isotope": "17O", "quadrupole_coupling_size_MHz": 4.12, "highest_NQR_line_MHz": 1.23}, "O11": {"Vzz_1e21_V_per_m2": 1.76, "asymmetry": 0.15, "isotope": "17O", "quadrupole_coupling_size_MHz": 1.09, "highest_NQR_line_MHz": 0.325}, "O12": {"Vzz_1e21_V_per_m2": 1.71, "asymmetry": 0.24, "isotope": "17O", "quadrupole_coupling_size_MHz": 1.06, "highest_NQR_line_MHz": 0.314}}}, "ground_state": {"method": "r²SCAN", "program": "dft", "energy_above_hull_meV_per_atom": 0, "magnetic_order": "ferromagnetic", "kind_of_order_is_decided_in_this_method": false}, "notes_on_the_results": {"notes": ["At Ba1, Ba2, Ba3, Ba4, Ba5, Ba6, Ba7, Ba8, Ba9, Ba10, Ba11, Ba12, Rh1, Rh2, Rh3, O1, O2, O3, O4, O5, O6, O7, O8, O9, O10, O11 and O12, a coarser mesh of k-points may change the gradient by up to a quarter, or by 0.04 × 10²¹ V/m² where it is small.", "The remaining notes are on the crystal's structure and ground state.", "The magnetic order is undecided, since the lowest states are too close to rank with confidence.", "The Rh ions lie on a symmetry axis and, by a rough count from the net moment, may have their d level partly filled. Uniform strains that split it led to no clearly lower state, but no run started from a Jahn–Teller distortion that alternates from ion to ion. So r²SCAN could have missed a gap that needs such a distortion, or an order of the orbitals or charges.", "The ground state's Fermi level lies about 0.3 eV below a gap of about 1.2 eV, with 3 holes between them for every 60 atoms.", "The ground state leaves out spin–orbit coupling, which is strong on Rh, and can change or remove the moments, and with them the order and any gap."]}, "run_times": {"this_property": ["r²SCAN single point with electric field gradients, 2 runs (60 atoms, spin-polarised): 2.8 min (98 k-points) and 5.4 min (162 k-points) on 16 vCPUs (AMD EPYC)."]}}